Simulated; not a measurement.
{"formula": "RuPdGa2", "space_group": "Fm-3m", "property": "Bader charges", "method": {"name": "r²SCAN, with Bader's analysis of the density", "program": "our DFT code", "known_error": "In our tests on over 100 crystals, our DFT code's and VASP's mean charges of an element differed by 0.01 e in the median, and by about 0.3 e at most, in perchlorates, where our DFT code's match a calculation with all the electrons."}, "notes": ["A Bader charge is not an oxidation state: in a salt it's usually smaller, and in an alloy it also counts how the atoms share the space.", "Our own script averages the atoms' charges, and gives any maximum of the density on a bond between two like atoms of a non-metal or metalloid to those atoms.", "Electrons between the atoms, as in an electride, count as an atom's unless the density has a maximum there."], "caution": "The crystal's structure or ground state is in some doubt; see the notes after the results.", "values": {"mean_charges_e": {"Ru": -0.6, "Pd": -0.57, "Ga": 0.59}, "mean_basin_volumes_Å3": {"Ru": 16.9, "Pd": 16.0, "Ga": 11.3}}, "structure": {"cell": {"a": 6.055}, "sites": [["Ru", "4a", 0, 0, 0], ["Pd", "4b", 0.5, 0.5, 0.5], ["Ga", "8c", 0.25, 0.25, 0.25]], "relaxed_in": "r²SCAN", "starting_structure": "a calculated one from the Alexandria database"}, "ground_state": {"method": "r²SCAN", "program": "our DFT code", "energy_above_hull_meV_per_atom": 82, "magnetic_order": "none"}, "notes_on_the_results": {"notes": ["The remaining notes are on the crystal's structure and ground state.", "Another structure of this formula, one from Alexandria in space group P4/mmm, lies 62 meV per atom below the crystal."]}, "run_times": {"this_property": ["Our DFT code, r²SCAN single point with Bader charges (4 atoms, 16×16×16 k-mesh): 14 s on 4 vCPUs (Intel Xeon)."]}}